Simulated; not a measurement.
{"formula": "CaRhZn", "space_group": "Pnma", "property": "plasma frequency and Fermi velocity", "method": {"name": "r²SCAN", "program": "The DFT code and BoltzTraP2 26.3.1", "known_error": "In our tests on 28 metals, its plasma frequencies missed the measured ones by 13% in the median and were mostly too high, most of all in the magnets Fe and FeSn, at 1.7 and 2.6 times the measured."}, "notes": ["BoltzTraP2 interpolated the bands from 1050 irreducible k-points. The sums over the Fermi surface are at 300 K, without spin–orbit coupling. The plasma frequency is Drude's, unscreened. All electrons are taken to have one mean free path λ, which isn't calculated. Correlations that make electrons heavier are left out."], "structure": {"cell": {"a": 7.139, "b": 4.37, "c": 7.326}, "sites": [["Ca", "4c", 0.0079, 0.25, 0.1922], ["Rh", "4c", 0.3158, 0.25, 0.9114], ["Zn", "4c", 0.1784, 0.25, 0.5889]], "relaxed_in": "r²SCAN", "starting_structure": "a calculated one from the Open Quantum Materials Database"}, "values": {"plasma_frequency_eV": 3.92, "rms_fermi_velocity_1e5_m_per_s": 5.18, "resistivity_times_mean_free_path_1e-16_ohm_m2": 17.6, "lowest_plasma_frequency_eV": 3.26, "highest_plasma_frequency_eV": 4.27, "resistivity_times_mean_free_path_along_best_axis_1e-16_ohm_m2": 15.0, "resistivity_times_mean_free_path_along_worst_axis_1e-16_ohm_m2": 24.9}, "ground_state": {"method": "r²SCAN", "program": "dft", "energy_above_hull_meV_per_atom": 34, "magnetic_order": "none"}, "notes_on_the_results": {"notes": ["The plasma frequency is 4.27 eV along b, 4.15 along c and 3.26 along a, with a root mean square of 3.92. On their own k-mesh, these sums have 0.42 states per eV and atom at the Fermi level.", "The resistivity times λ is 15.0 × 10⁻¹⁶ Ω m² along b, 15.8 along c and 24.9 along a, with a harmonic mean of 17.6.", "The remaining notes are on the crystal's structure and ground state.", "The crystal lies 34 meV per atom above another structure of this formula, one from Alexandria in space group Imma."]}, "run_times": {"this_property": ["r²SCAN single point with band energies, 7 runs (12 atoms, 192 k-points): from 8 s (bands at 69 k-points) to 44 s (bands at 320 k-points) on 16 vCPUs, summing to 2.9 min.", "BoltzTraP2, band interpolation and Boltzmann transport, 4 runs (12 atoms, 5 bands): from 4 s (168 irreducible k-points) to 9 s (1,050 irreducible k-points) on 4 vCPUs (AMD EPYC), summing to 24 s.", "Together these used 48 vCPU-minutes."]}}